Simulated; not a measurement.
{"formula": "Sr2CaAg", "space_group": "P4mm", "property": "relaxed structure and formation energy", "method": {"name": "r²SCAN", "program": "dft", "known_error": "On alloys and other crystals with few anions or none in our tests, it missed measured formation enthalpies by 0.05 eV per atom and volumes by 1.5% on average. Its competing phases and elements may have used any of our builds. Put on one zero, their energies agreed within 0.13 meV per atom in nine of ten, but about one magnetic run in fifty ended in another state."}, "notes": ["A learned potential took the relaxation's first steps, and DFT finished it. No distortion of lower symmetry was looked for, except any that an order of spins or orbitals brings, so the crystal may be unstable against one.", "In our tests the cohesive energies of 22 transition metals missed by 0.4 eV per atom on average, and a compound carries its elements' errors in proportion.", "The states at the Fermi level are averaged over about 0.1 eV.", "A label such as Sr1 counts that element's sites, in the structure's order."], "structure": {"cell": {"a": 3.917, "c": 10.178}, "sites": [["Sr", "1a", 0, 0, 0], ["Sr", "1b", 0.5, 0.5, 0.3363], ["Ca", "1a", 0, 0, 0.6445], ["Ag", "1b", 0.5, 0.5, 0.8053]], "relaxed_in": "r²SCAN", "before_relaxation": {"source": "a calculated one from the Alexandria database", "space_group": "P4mm", "cell": {"a": 3.979, "c": 9.806}, "sites": [["Sr", "1a", 0, 0, 0], ["Sr", "1b", 0.5, 0.5, 0.3318], ["Ca", "1a", 0, 0, 0.6321], ["Ag", "1b", 0.5, 0.5, 0.7953]]}}, "values": {"formation_energy_eV_per_atom": null, "cohesive_energy_eV_per_atom": 2.26, "band_gap_eV": 0.0, "states_at_fermi_level_per_eV_per_atom": 0.48, "unenhanced_sommerfeld_coefficient_mJ_per_K2_per_mol_of_atoms": 1.13, "density_g_per_cm3": 3.44, "volume_Å3_per_atom": 39.03, "magnetic_order": "ferrimagnetic", "kind_of_order_is_decided_in_this_method": false, "net_moment_μB_per_formula_unit": 0.05, "dimensions_of_bonding": 3, "is_polar": true, "nearest_neighbours_Å": {"Ca–Ag": 3.22, "Sr–Ag": 3.41, "Sr–Sr": 3.92}, "neighbours": {"Sr1": "4 Ag at 3.41 Å, 1 Ca at 3.62 Å and 8 Sr (4 at 3.92 and 4 at 4.40 Å)", "Sr2": "8 Sr (4 at 3.92 and 4 at 4.40 Å) and 4 Ca at 4.18 Å", "Ca": "4 Ag at 3.22 Å, 5 Sr (1 at 3.62 and 4 at 4.18 Å) and 4 Ca at 3.92 Å", "Ag": "4 Ca at 3.22 Å and 4 Sr at 3.41 Å"}, "shortest_distances_of_other_pairs_Å": {"Ag–Ag": 3.92}, "energy_above_hull_meV_per_atom": null}, "notes_on_the_results": {"notes": ["The energy above the hull has no value, since the competing phases weren't searched for spins that no one atom holds, which could lower them too. Nor were the elements, so the formation energy, which such spins could change by much of its size, has no value either. Another structure of this formula, one from Alexandria in space group Pnma, lies 37 meV per atom below the crystal's state without spin.", "The magnetic order is undecided, since the lowest states are too close to rank with confidence. The spin density's absolute value adds up to 1.24 μB per formula unit, and the moments within atomic spheres, without their signs, to 0.05. Before it's relaxed, this state lies 8.8 meV per atom below the one without spin. DFT often gives a metal weak moments that the real one lacks, so this one's may not be real."]}, "run_times": {"relaxation_and_ground_state": ["The learned potential PET-MAD, first guess at the structure, which DFT may not use (4 atoms): 12 s on 4 vCPUs (AMD EPYC).", "r²SCAN single point, 3 runs (4 atoms): from 8 s (196 k-points, light settings) to 37 s (196 k-points, spin-polarised, light settings) on 4 vCPUs, summing to 56 s.", "r²SCAN relaxation (4 atoms, 256 k-points, 5 steps): 42 s on 4 vCPUs (Intel Xeon).", "r²SCAN relaxation (4 atoms, 1,352 k-points, 5 steps): 10 s on 16 vCPUs (AMD EPYC).", "r²SCAN single point, 23 runs: from 7 s (4 atoms, 128 k-points, light settings) to 3.4 min (4 atoms, 1,352 k-points, spin-polarised) on 4 vCPUs (Intel Xeon), summing to 17 min.", "r²SCAN relaxation (4 atoms, 1,352 k-points, spin-polarised, 5 steps): 3.2 min on 4 vCPUs (Intel Xeon).", "r²SCAN single point with band energies (4 atoms, 1,352 k-points, bands at 149 k-points, spin-polarised): 96 s on 4 vCPUs (Intel Xeon).", "Together these used 97 vCPU-minutes."]}}